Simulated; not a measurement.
{"formula": "LiBiI4", "space_group": "P2/m", "property": "spin–orbit splittings at the band edges", "method": {"name": "r²SCAN with spin–orbit coupling", "program": "dft", "known_error": "In our tests on 11 semiconductors with no atom heavier than tellurium, r²SCAN's split-off energies were typically 5% under the measured ones (in Carrier and Wei, arXiv:cond-mat/0403409), while its gaps are usually too narrow, and its spin splittings have had only one test against measurement (Sakano et al., arXiv:1205.3005)."}, "notes": ["The bands, and so the gap, were made self-consistent with spin–orbit coupling, with no atom moved.", "The crystal has an inversion, which with time reversal keeps every level twofold, so no band's spins are split.", "Coordinates of k are in the reciprocal axes of the conventional cell.", "The remaining notes are on the crystal's structure and ground state.", "Without spin–orbit coupling, the gap in r²SCAN+rVV10 of a compound of Pb, Bi or Po can be far wider than the real one, as it is in PbTe and Bi₂Te₃.", "With spin–orbit coupling a gap in r²SCAN+rVV10 is usually too narrow, so it needn't be nearer the real one than the gap without."], "values": {"r²SCAN_gap_without_the_coupling_eV": 2.1, "r²SCAN_gap_with_the_coupling_eV": 1.35, "valence_top_at": "Γ", "conduction_bottom_at": "Γ", "valence_spin_splitting_meV": 0, "valence_spin_splitting_coefficient_α_eV_Å": 0, "conduction_spin_splitting_meV": 0, "conduction_spin_splitting_coefficient_α_eV_Å": 0}, "structure": {"cell": {"a": 7.456, "b": 4.317, "c": 7.37, "beta": 108.92}, "sites": [["Li", "1a", 0, 0, 0], ["Bi", "1e", 0.5, 0.5, 0], ["I", "2m", 0.2461, 0, 0.7364], ["I", "2n", 0.2361, 0.5, 0.242]], "relaxed_in": "r²SCAN+rVV10", "starting_structure": "a calculated one from the Alexandria database"}, "ground_state": {"method": "r²SCAN+rVV10", "program": "dft", "energy_above_hull_meV_per_atom": 18, "magnetic_order": "none"}, "notes_on_the_results": {"notes": ["Without the coupling, the conduction edge at the zone-boundary point k = (0.5, 0, 0) has three levels within 1.63 eV. With it, the second pair of levels there lies 1.60 eV higher than the first, and the third 2.45 eV higher. The closest fit to one threefold level has a split-off energy of 1.67 eV. That doesn't count as a value, since levels so far apart may be unrelated, and fit by chance.", "Without the coupling, the valence edge isn't a threefold level that lies clear of the other bands, so it gets no split-off energy.", "The remaining notes are on the crystal's structure and ground state.", "The crystal lies 18 meV per atom above another structure of this formula, one from our own calculations in space group P2/c."]}, "run_times": {"this_property": ["r²SCAN single point, 2 runs (6 atoms): 6 s (48 k-points) and 10 s (168 k-points) on 4 vCPUs (AMD EPYC).", "r²SCAN single point with band energies, 3 runs (6 atoms, 48 k-points): from 6 s (bands at 20 k-points) to 13 s (bands at 58 k-points) on 4 vCPUs (AMD EPYC), summing to 32 s.", "r²SCAN+SOC single point with band energies (6 atoms, 48 k-points, with a search for the band edges over many further k-points): 10 s on 16 vCPUs (AMD EPYC).", "Together these used 5.9 vCPU-minutes."]}}